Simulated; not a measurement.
{"formula": "YMgIn", "space_group": "P-62m", "property": "electric field gradients and quadrupole couplings", "method": {"name": "r²SCAN", "program": "dft", "known_error": "In our tests on 74 crystals, 83 quadrupole couplings of various elements lay typically 10% from the measured ones, and within 25% four times in five, though small ones can be far off."}, "notes": ["The gradients are for atoms at rest. Vzz is the tensor's principal value of largest size. A coupling is the size of eQVzz/h, for the isotope's tabulated quadrupole moment Q (Stone, IAEA, INDC(NDS)-0833, 2021). A site's number counts its element's sites in the structure's order.", "Spin–orbit coupling is left out, which can move the gradients at and beside In. In our tests it moved some heavy elements' by next to nothing, and Bi's in Bi₂Se₃ by over half."], "caution": "Some of these results are doubtful; see the notes after them.", "values": {"sites": {"Y": {"Vzz_1e21_V_per_m2": -5.75, "asymmetry": 0.98}, "Mg": {"Vzz_1e21_V_per_m2": 0.23, "asymmetry": 0.44, "isotope": "25Mg", "quadrupole_coupling_size_MHz": 1.1, "highest_NQR_line_MHz": 0.319}, "In1": {"Vzz_1e21_V_per_m2": -3.16, "asymmetry": 0.0, "Vzz_axis": "along c", "isotope": "115In", "quadrupole_coupling_size_MHz": 59.1, "highest_NQR_line_MHz": 9.84}, "In2": {"Vzz_1e21_V_per_m2": -7.68, "asymmetry": 0.0, "Vzz_axis": "along c", "isotope": "115In", "quadrupole_coupling_size_MHz": 143, "highest_NQR_line_MHz": 23.9}}}, "structure": {"cell": {"a": 7.523, "c": 4.665}, "sites": [["Y", "3f", 0.4341, 0, 0], ["Mg", "3g", 0.7587, 0, 0.5], ["In", "1a", 0, 0, 0], ["In", "2d", "1/3", "2/3", 0.5]], "relaxed_in": "r²SCAN", "starting_structure": "a calculated one from the Materials Project"}, "ground_state": {"method": "r²SCAN", "program": "dft", "energy_above_hull_meV_per_atom": 0, "magnetic_order": "none"}, "notes_on_the_results": {"notes": ["By Löwdin's projections, In1's p orbital along the axis of Vzz holds 1.27 electrons, and the two across it 1.12 each on average; In2's p orbital along the axis of Vzz holds 1.08 electrons, and the two across it 1.06 each on average. These counts move charge from anions to cations, so they compare only between sites with like neighbours, and to about 0.03 electron. So small an imbalance says little about the gradient.", "At Y and Mg, a coarser mesh of k-points may change the gradient by up to a quarter, or by 0.04 × 10²¹ V/m² where it is small.", "Where the asymmetry is near 1, Vzz's sign and axis say little."]}, "run_times": {"this_property": ["r²SCAN single point with electric field gradients (9 atoms, 2,178 k-points): 12 s on 16 vCPUs (AMD EPYC).", "r²SCAN single point with electric field gradients (9 atoms, 1,134 k-points): 35 s on 4 vCPUs (Intel Xeon).", "r²SCAN single point (9 atoms, 539 k-points): 23 s on 4 vCPUs (Intel Xeon).", "Together these used 7.1 vCPU-minutes."]}}